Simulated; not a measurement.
{"formula": "CdS", "space_group": "P6_3mc", "property": "point defect", "of": {"defect": "F on S's site", "site": ["S", "2a", 0, 0, 0.1252]}, "method": {"name": "HSE06 supercell at one k-point, with the atoms held where r²SCAN+rVV10 left them after a search in PBEsol, and corrected for its size", "program": "VASP 6.6.1, with our DFT code for the band gap and the permittivities, and pydefect 0.10.1 for the correction"}, "notes": ["Charges from +1 to −1 were calculated, in a supercell of 84 atoms whose images lie 11.0 Å apart. There, at one mean-value k-point, away from Γ, VASP relaxed 15 defect structures with PBEsol, and then, with r²SCAN+rVV10, the best at each charge that the defect held. A relaxation stops, often at its first step in the second functional, once it is predicted to gain under 4 meV more in the first or 8 meV in the second, and that gain is counted. One that runs out of steps may have up to 50 meV left. The size correction (after Kumagai and Oba) uses a static permittivity of 8.8 to 8.9 by axis. Of three sites it is on the one that is lowest at a charge of +1, by 0.03 and 0.03 eV in PBEsol. Its other charges were started only there, and on another site its levels may differ.", "Only the nearest neighbours are listed, so longer bonds may be left out.", "The remaining notes are on the crystal's structure and ground state.", "A crystal with this formula and space group has been made, but this one began from another, predicted structure, and needn't have the same arrangement of atoms.", "The gap in r²SCAN+rVV10 is typically 20 to 30% too narrow, by our tests."], "caution": "Some of these results are doubtful; see the notes after them.", "structure": {"cell": {"a": 4.139, "c": 20.245}, "sites": [["Cd", "2a", 0, 0, 0], ["Cd", "2b", "1/3", "2/3", 0.1665], ["Cd", "2b", "1/3", "2/3", 0.8332], ["S", "2a", 0, 0, 0.1252], ["S", "2b", "1/3", "2/3", 0.2917], ["S", "2b", "1/3", "2/3", 0.9584]], "relaxed_in": "r²SCAN+rVV10", "starting_structure": "a calculated one from the Alexandria database"}, "values": {"host_band_gap_eV": 2.17, "stable_charges": [1, 0], "further_charges_may_be_stable": true, "transition_levels": [{"charges": "+1/0", "above_valence_band_eV": null, "below_conduction_band_eV": null}]}, "ground_state": {"method": "r²SCAN+rVV10", "program": "our DFT code", "energy_above_hull_meV_per_atom": 0, "magnetic_order": "none"}, "notes_on_the_results": {"notes": ["VASP then ran HSE06 on two of the defect's structures and on the perfect cell, with the atoms held. Those are the states that were stable in r²SCAN or might become so, and the hybrid hasn't tested any other charge. The valence-band top is the perfect cell's highest level, moved by r²SCAN's step from its k-point to the true top, and the gap of 2.2 eV is HSE06's by our DFT code.", "As the Fermi level rises through the gap, the defect's charge goes from +1 to 0. (+1/0) isn't settled: at a charge of 0, the search for a trapped electron found only one that has at most a quarter of its orbital on any one atom, and whose depth this method can't give. It isn't known whether the defect can turn negative.", "Counting from the valence-band top, the study from r²SCAN+rVV10's energies, in the same gap, has (+1/−1) unsettled at 2.01 eV.", "At a charge of +1, it has 3 Cd at 2.35 Å, where S had 4 Cd at 2.53 Å (of which 1 Cd is now 3.28 Å away), and lies 0.4 Å off the site."], "on_the_method": {"known_error": "Twenty donors' levels were 0.13 eV from measured ones on average, but the eight deeper than 0.1 eV were 0.3 off and the worst 1.2."}}, "run_times": {"this_property": ["Our DFT code, r²SCAN single point, 2 runs (12 atoms): 14 s (72 k-points) and 17 s (162 k-points) on 4 vCPUs (Intel Xeon).", "Our DFT code, r²SCAN single point with band energies, 2 runs (12 atoms, 72 k-points): 14 s (bands at 3 k-points) and 25 s (bands at 32 k-points) on 4 vCPUs (Intel Xeon).", "Our DFT code, HSE06 single point (12 atoms, 72 k-points): 48 s on 16 vCPUs (AMD EPYC).", "Our DFT code, r²SCAN single point with band energies (12 atoms, 98 k-points, bands at 4 k-points): 17 s on 4 vCPUs (AMD EPYC).", "Our DFT code, r²SCAN DFPT Γ-point phonons, permittivity and Born charges with their ground state (12 atoms, 98 k-points, 200-point k-mesh for the density and further k-points of its own for the field's response): 59 s on 16 vCPUs (AMD EPYC).", "pydefect, finite-size charge corrections, 22 runs: 2 to 6 s each on 4 vCPUs, summing to 59 s.", "Its runs, timed or not, include those on the perfect crystal, and the semilocal search for the defect's structures."]}}